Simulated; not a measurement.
{"formula": "LiBeSb", "space_group": "P6_3mc", "property": "band gap under pressure", "method": {"name": "r²SCAN, from cells of slightly less and more volume with the shape and atoms relaxed, at 0 K", "program": "dft", "known_error": "In our tests of r²SCAN on nine mostly stiff crystals without moments, the gap's dE/d ln V was on average 1.0 eV from the measured one and its dE/dP 7 meV per GPa, though a soft crystal's error per GPa can be many times that."}, "notes": ["The slopes leave out spin–orbit coupling, which can change them.", "The remaining notes are on the crystal's structure and ground state.", "A real form can lie above another if it is made at high pressure or temperature. DFT can also misrank two forms, as r²SCAN puts rutile above anatase, and hcp Co above bcc.", "With spin–orbit coupling a gap in r²SCAN is usually too narrow, so it needn't be nearer the real one than the gap without."], "caution": "Some of these results are doubtful; see the notes after them.", "values": {"gap_slope_with_pressure_meV_per_GPa": -15.1, "gap_slope_with_log_volume_eV": 0.88, "least_direct_gap_slope_with_log_volume_eV": 1.91, "hydrostatic_bulk_modulus_GPa": 58.1}, "structure": {"cell": {"a": 4.162, "c": 6.768}, "sites": [["Li", "2a", 0, 0, 0], ["Be", "2b", "1/3", "2/3", 0.1484], ["Sb", "2b", "1/3", "2/3", 0.7649]], "relaxed_in": "r²SCAN", "starting_structure": "a measured one from the Crystallography Open Database"}, "ground_state": {"method": "r²SCAN", "program": "dft", "energy_above_hull_meV_per_atom": 15, "band_gap_eV": 1.12, "band_gap_with_spin_orbit_eV": 0.94, "magnetic_order": "none"}, "notes_on_the_results": {"notes": ["With 2% less and more volume (steps of 0.02 in ln V), and the shape and atoms relaxed, the pressure changes by +1.21 and −1.12 GPa, which is a bulk modulus of 58.1 GPa. Each 1% of volume changes a by 0.31% and c by 0.37%.", "The r²SCAN gap changes by −19 meV when squeezed and by +16 meV when stretched, so dE/d ln V is 0.88 eV and dE/dP is −15.1 meV per GPa.", "The least direct gap changes by −39 meV when squeezed and by +37 meV when stretched, so its dE/d ln V is 1.91 eV and its dE/dP is −32.8 meV per GPa.", "A slope of under 1 eV in the volume is within the method's error, so even its sign is unsure.", "The remaining notes are on the crystal's structure and ground state.", "The crystal lies 15 meV per atom above another structure of this formula, one from the Materials Project in space group F-43m.", "Without spin–orbit coupling, a narrow gap in r²SCAN of a compound of Sb, Te, Hg or Tl can be too wide as well as too narrow."]}, "run_times": {"this_property": ["r²SCAN relaxation in a fixed cell, 5 runs (6 atoms, 486 k-points, 2 steps): 8 to 14 s each on 4 vCPUs (AMD EPYC), summing to 58 s.", "r²SCAN single point with band energies, 3 runs (6 atoms, 144 k-points, bands at 49 k-points): 6 s each on 4 vCPUs (AMD EPYC), summing to 18 s.", "Together these used 5.1 vCPU-minutes."]}}